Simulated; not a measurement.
{"formula": "CaAg2Zn2", "space_group": "I4/mmm", "property": "plasma frequency and Fermi velocity", "method": {"name": "r²SCAN", "program": "The DFT code and BoltzTraP2 26.3.1", "known_error": "In our tests on 28 metals, its plasma frequencies missed the measured ones by 13% in the median and were mostly too high, most of all in the magnets Fe and FeSn, at 1.7 and 2.6 times the measured."}, "notes": ["BoltzTraP2 interpolated the bands from 684 irreducible k-points. The sums over the Fermi surface are at 300 K, without spin–orbit coupling. The plasma frequency is Drude's, unscreened. All electrons are taken to have one mean free path λ, which isn't calculated. Correlations that make electrons heavier are left out."], "values": {"plasma_frequency_eV": 5.7, "rms_fermi_velocity_1e5_m_per_s": 7.56, "resistivity_times_mean_free_path_1e-16_ohm_m2": 12.3, "lowest_plasma_frequency_eV": 5.5, "highest_plasma_frequency_eV": 5.79, "resistivity_times_mean_free_path_along_best_axis_1e-16_ohm_m2": 11.7, "resistivity_times_mean_free_path_along_worst_axis_1e-16_ohm_m2": 13.8}, "structure": {"cell": {"a": 4.194, "c": 22.949}, "sites": [["Ca", "4e", 0, 0, 0.1254], ["Ag", "4c", 0, 0.5, 0], ["Ag", "4e", 0, 0, 0.3192], ["Zn", "4d", 0, 0.5, 0.25], ["Zn", "4e", 0, 0, 0.4299]], "relaxed_in": "r²SCAN", "starting_structure": "a calculated one from the Alexandria database"}, "ground_state": {"method": "r²SCAN", "program": "dft", "energy_above_hull_meV_per_atom": 58, "magnetic_order": "none"}, "notes_on_the_results": {"notes": ["The plasma frequency is 5.79 eV in the ab plane and 5.50 along c, with a root mean square of 5.70. On their own k-mesh, these sums have 0.44 states per eV and atom at the Fermi level.", "The resistivity times λ is 11.7 × 10⁻¹⁶ Ω m² in the ab plane and 13.8 along c, with a harmonic mean of 12.3."]}, "run_times": {"this_property": ["r²SCAN single point with band energies (10 atoms, 256 k-points, bands at 51 k-points): 21 s on 4 vCPUs (Intel Xeon).", "r²SCAN single point with band energies, 6 runs (10 atoms, 256 k-points): from 12 s (bands at 106 k-points) to 35 s (bands at 320 k-points) on 16 vCPUs (Intel Xeon), summing to 2.6 min.", "BoltzTraP2, band interpolation and Boltzmann transport, 4 runs (10 atoms, 10 bands): from 19 s (51 irreducible k-points) to 24 s (106 irreducible k-points) on 4 vCPUs (AMD EPYC), summing to 83 s.", "Together these used 49 vCPU-minutes."]}}